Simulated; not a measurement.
{"formula": "Hf4Bi2SbAs", "space_group": "P-3m1", "property": "optical response and colour of a metal", "method": {"name": "r²SCAN", "program": "dft", "known_error": "In our tests on 21 metals, its reflectance near 633 nm missed the measured one by 4 percentage points in the median, but by 19 to 28 in copper, TiN and AuAl₂, and in an earlier test by 38 in VN."}, "notes": ["The spectrum is that of independent particles, without local fields or spin–orbit coupling. The free electrons' damping isn't calculated, but taken as 0.1 eV. The transitions between bands are smeared by 0.1 eV, and their lifetimes, which would smooth peaks and dips, are left out.", "A reflectance is a flat surface's at normal incidence, and the colour is that of its mirror reflection in daylight. They and ε are means over polarisations. The film is free-standing and has that mean ε, and the sunlight is AM1.5G. The sphere is far smaller than the wavelength, and a value for a range is a mean over photon energy. The dip is the lowest clear local minimum from 390 to 750 nm, and its place is only rough.", "The lowest plasmon is taken as the first energy at which ε₁ rises through zero with an ε₂ under 2, or under 5 if that zero is sharp. The strongest peak of energy loss can lie far higher. Over 8 eV ε₁ often grazes zero, so the plasmon can be many eV wide, and another zero could have counted. Its energy hasn't been tested against measurement."], "structure": {"cell": {"a": 4.03, "c": 13.49}, "sites": [["Hf", "2d", "1/3", "2/3", 0.12], ["Hf", "2d", "1/3", "2/3", 0.4027], ["Bi", "2d", "1/3", "2/3", 0.7412], ["Sb", "1a", 0, 0, 0], ["As", "1b", 0, 0, 0.5]], "relaxed_in": "r²SCAN", "starting_structure": "a calculated one from the Open Quantum Materials Database"}, "values": {"unscreened_plasma_energy_of_free_electrons_eV": 2.36, "least_unscreened_plasma_energy_over_polarisations_eV": 1.97, "polarisation_of_plasmon_and_onset": "across c", "lowest_plasmon_eV": 17.74, "interband_onset_eV": null, "reflectance_percent": {"450 nm": 49, "550 nm": 44, "633 nm": 47, "650 nm": 48}, "permittivity_at_633_nm": {"ε1": 2.6, "ε2": 16}, "dip_in_reflectance": {"wavelength_nm": 520, "reflectance_percent": 43}, "interband_ε2": {"0.5 eV": 53, "0.75 eV": 42, "1 eV": 34, "1.25 eV": 27, "1.5 eV": 21, "2 eV": 16, "3 eV": 17, "5 eV": 11}, "colour_CIELAB": {"L*": 73, "a*": 4, "b*": -4, "C*": 5}, "sunlight_absorbed_by_an_opaque_piece_percent": 48, "daylight_through_a_10_nm_film_percent": 29, "width_of_hyperbolic_range_eV": 0.0, "absorption_of_a_small_sphere_in_water_um2_per_um3": {"400 to 700 nm": 12, "700 to 1350 nm": 5.8}, "mean_interband_ε2_from_800_to_2500_nm": 34}, "ground_state": {"method": "r²SCAN", "program": "dft", "energy_above_hull_meV_per_atom": 52, "magnetic_order": "none"}, "notes_on_the_results": {"notes": ["The free electrons' plasma energy is 2.36 eV (2.5 across c and 2.0 along c). The plasmon is given for light polarised across c, where the crystal conducts best. That polarisation's ε₁ first rises through zero at 0.52 eV, but with an ε₂ of 56 that is too damped to count as a plasmon. The lowest zero that is sharp, or has little loss, is the plasmon at 17.74 eV.", "Up to 8 eV, the mean ε₂ of the transitions between bands has a local peak of 19 at 2.8 eV. For light polarised across c, the ε₂ of the transitions between bands is already over 1 at 0.3 eV, the lowest energy that is looked at, so no onset is given. A clear window, in which it stays under 1 just above the plasmon, is looked for only where the plasmon lies under 5 eV.", "At 633 nm, by axis, ε is 6.0 + 13i across c and −4.3 + 23i along c. Depending on the polarisation, it reflects 41% across c and 59% along c, a contrast of 18 points.", "The absorption of a small sphere of it in water has no strong, clear peak between 0.5 and 5 eV, but rises to 44 μm² per μm³ by 5 eV. The sphere's plasmon needs ε₁ near −3.5 and a small ε₂.", "From 4.19 eV to 5.08 eV, ε₁ is negative for one polarisation and positive for another, and that is the widest of several such stretches. But to count as hyperbolic it has to be larger in size than ε₂ in both, and no such range is 0.05 eV wide. Within that stretch it comes nearest at 4.36 eV, where ε is 1.2 + 11i across c and −1.7 + 15i along c."]}, "run_times": {"this_property": ["r²SCAN single point with independent-particle optics (8 atoms, 450 k-points, 157 bands, k·p interpolation between the k-points): 2.0 min on 4 vCPUs (AMD EPYC)."]}}